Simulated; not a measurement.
{"formula": "Zr3Ti2Ga3", "space_group": "P6_3/mcm", "property": "electric field gradients and quadrupole couplings", "method": {"name": "r²SCAN", "program": "dft", "known_error": "In our tests on 74 crystals, none a known magnet or with a U, 83 quadrupole couplings lay typically 10% from the measured ones, but small ones can be far off, and in four salts with nearly degenerate d orbitals Fe's Mössbauer splittings were mostly 1.6 to 3 times too large."}, "notes": ["The gradients are for atoms at rest. Vzz is the tensor's principal value of largest size. A coupling is the size of eQVzz/h, for the isotope's tabulated quadrupole moment Q (Stone, IAEA, INDC(NDS)-0833, 2021).", "The gradients are those of the magnetic state, whose order, uneven filling of the orbitals or slight distortion can give a site a gradient or an asymmetry that the structure's symmetry forbids. Where it makes a site's atoms differ, the largest is given. An NQR line leaves out the hyperfine field of that order, which would split it.", "The remaining notes are on the crystal's structure and ground state.", "r²SCAN can give a metal moments that are too large, or that the real one lacks, and can choose the wrong order."], "caution": "Some of these results are doubtful; see the notes after them.", "structure": {"cell": {"a": 7.928, "c": 5.491}, "sites": [["Zr", "6g", 0.2443, 0, 0.25], ["Ti", "4d", "1/3", "2/3", 0], ["Ga", "6g", 0.5999, 0, 0.25]], "relaxed_in": "r²SCAN", "starting_structure": "a measured one from the Crystallography Open Database"}, "values": {"sites": {"Zr": {"Vzz_1e21_V_per_m2": -5.41, "asymmetry": 0.26, "isotope": "91Zr", "quadrupole_coupling_size_MHz": 23.0, "highest_NQR_line_MHz": 6.81}, "Ti": {"Vzz_1e21_V_per_m2": -2.1, "asymmetry": 0.0, "isotope": "49Ti", "quadrupole_coupling_size_MHz": 12.5, "highest_NQR_line_MHz": 2.69}, "Ga": {"Vzz_1e21_V_per_m2": 6.04, "asymmetry": 0.18, "Vzz_axis": "along c", "isotope": "69Ga", "quadrupole_coupling_size_MHz": 25.0, "highest_NQR_line_MHz": 12.6}}}, "ground_state": {"method": "r²SCAN", "program": "dft", "energy_above_hull_meV_per_atom": 0, "magnetic_order": "ferromagnetic", "kind_of_order_is_decided_in_this_method": false}, "notes_on_the_results": {"notes": ["By Löwdin's projections, Ga's p orbital along the axis of Vzz holds 0.83 electrons, and the two across it 0.96 each on average. These counts move charge from anions to cations, so they compare only between sites with like neighbours, and to about 0.03 electron. In our tests an imbalance of under 0.2 electron followed the gradient poorly.", "At Zr and Ti, a coarser mesh of k-points may change the gradient by up to a quarter, or by 0.04 × 10²¹ V/m² where it is small.", "The remaining notes are on the crystal's structure and ground state.", "The magnetic order is undecided, since the lowest states are too close to rank with confidence."]}, "run_times": {"this_property": ["r²SCAN single point with electric field gradients, 2 runs (16 atoms, spin-polarised): 23 s (441 k-points) and 56 s (768 k-points) on 16 vCPUs (AMD EPYC).", "r²SCAN single point (16 atoms, 480 k-points, spin-polarised): 46 s on 16 vCPUs (AMD EPYC).", "Together these used 33 vCPU-minutes."]}}